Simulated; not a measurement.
{"formula": "In3AlSb4", "space_group": "P-43m", "property": "point defect", "of": {"defect": "Al vacancy"}, "method": {"name": "HSE06 supercell at one k-point, with the atoms held where r²SCAN+rVV10 left them after a search in PBEsol, and corrected for its size", "program": "VASP 6.6.1, with our DFT code for the band gap and the permittivities, and pydefect 0.10.1 for the correction", "known_error": "This sort of defect wasn't checked systematically, but donors' levels deeper than 0.1 eV were 0.3 eV from measured ones on average, and anion vacancies' 0.5 eV."}, "notes": ["Charges from +3 to −3 were calculated, in a supercell of 48 atoms whose images lie 11.1 Å apart. There, at one mean-value k-point, away from Γ, VASP relaxed 37 defect structures with PBEsol, and then, with r²SCAN+rVV10, the best at each charge that the defect held. A relaxation stops, often at its first step in the second functional, once it is predicted to gain under 4 meV more in the first or 8 meV in the second, and that gain is counted. One that runs out of steps may have up to 50 meV left. The size correction (after Kumagai and Oba) uses a static permittivity of 15.2.", "The remaining notes are on the crystal's structure and ground state.", "Without spin–orbit coupling, a narrow gap in r²SCAN+rVV10 of a compound of Sb, Te, Hg or Tl can be too wide as well as too narrow.", "With spin–orbit coupling a gap in r²SCAN+rVV10 is usually too narrow, so it needn't be nearer the real one than the gap without."], "caution": "Some of these results are doubtful; see the notes after them.", "structure": {"cell": {"a": 6.427}, "sites": [["In", "3c", 0, 0.5, 0.5], ["Al", "1a", 0, 0, 0], ["Sb", "4e", 0.2415, 0.2415, 0.2415]], "relaxed_in": "r²SCAN+rVV10", "starting_structure": "an ordered model of a disordered alloy, made by putting other elements into a structure from the Materials Project or the Crystallography Open Database and relaxing it with the learned potential PET-OMat"}, "values": {"host_band_gap_eV": 0.84, "stable_charges": [3, 1, -3], "further_charges_may_be_stable": true, "transition_levels": [{"charges": "+3/+1", "above_valence_band_eV": 0.12, "below_conduction_band_eV": 0.72}, {"charges": "+1/-3", "above_valence_band_eV": 0.52, "below_conduction_band_eV": 0.32}]}, "ground_state": {"method": "r²SCAN+rVV10", "program": "our DFT code", "energy_above_hull_meV_per_atom": 6, "magnetic_order": "none"}, "notes_on_the_results": {"notes": ["VASP then ran HSE06 on seven of the defect's structures and on the perfect cell, with the atoms held. Those are the states that were stable in r²SCAN or might become so, and the hybrid hasn't tested any other charge. The valence-band top is the perfect cell's highest level, moved by r²SCAN's step from its k-point to the true top, and the gap of 0.8 eV is HSE06's by our DFT code. These values leave out spin–orbit coupling, which narrows the ground state's gap by 0.21 eV.", "As the Fermi level rises through the gap, the defect's charge goes from +3 to +1, then −3. (+3/+1) lies 0.12 eV above the valence-band top and 0.72 eV below the conduction-band bottom. It takes more than one electron at once (negative U), and there the charge +2 lies 0.29 eV higher. (+1/−3) lies 0.52 eV above the valence-band top and 0.32 eV below the conduction-band bottom. It takes more than one electron at once (negative U), and there the charge 0 lies 0.32 eV higher by a hydrogen-like estimate, −1 lies 0.26 eV higher and −2 lies 0.06 eV higher.", "Counting from the valence-band top, the study from r²SCAN+rVV10's energies, in the same gap, has (+1/−3) at 0.39 eV.", "At a charge of −3, its 4 nearest Sb (at first 2.69 Å away) move about 0.3 Å inwards. At a charge of +1, one Sb atom nearby moves 2.4 Å, into the empty site, and then has 3 Sb at 2.88 Å. At a charge of +3, one Sb atom nearby moves 2.3 Å, into the empty site, and then has 3 Sb at 2.86 Å.", "At a charge of −1 or above, the vacancy's holes can bond the anions around it in many ways. So further starting structures brought those anions together, or moved one towards the empty site. The most promising new structures, if any, were also relaxed in r²SCAN+rVV10, and count where it finds them clearly lower. A still lower one isn't ruled out. That near the valence-band top, and at so high a charge, (+3/+1) may not lie in the gap at all, given the error of the correction for the cell's size.", "At a charge of +1 and +3 it has in effect become Sb on Al's site beside a vacancy of Sb. No barrier to that change was calculated, so a plain vacancy may persist, with other levels. Only the nearest neighbours are listed, so longer bonds may be left out.", "The remaining notes are on the crystal's structure and ground state.", "Another structure of this formula, one built by analogy with a form of In₃GaSb₄, in space group I-42m, lies 5 meV per atom below the crystal."]}, "run_times": {"this_property": ["Our DFT code, r²SCAN single point, 2 runs (8 atoms): 11 s (32 k-points) and 18 s (128 k-points) on 4 vCPUs (Intel Xeon).", "Our DFT code, r²SCAN single point with band energies, 3 runs (8 atoms, 5×5×5 k-mesh): from 14 s (bands at 4 k-points) to 20 s (bands at 36 k-points) on 4 vCPUs (Intel Xeon), summing to 49 s.", "Our DFT code, HSE06 single point with band energies (8 atoms, 54 k-points, bands at 2 k-points): 29 s on 16 vCPUs (AMD EPYC).", "Our DFT code, r²SCAN DFPT Γ-point phonons, permittivity and Born charges with their ground state (8 atoms, 128 k-points, further k-points of its own for the field's response): 39 s on 16 vCPUs (AMD EPYC).", "pydefect, finite-size charge corrections, 49 runs: 2 to 5 s each on 4 vCPUs (Intel Xeon), summing to 1.9 min.", "Its runs, timed or not, include those on the perfect crystal, and the semilocal search for the defect's structures."]}}